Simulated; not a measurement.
{"material": "amorphous Sb₁₃Ge₁₂As₆Se₆₉", "family": "chalcogenide glasses", "design": {"Ge": 12, "As": 6, "Sb": 13, "Si": 0, "Ga": 0, "chalcogens": {"Se": 100}}, "nominal_atomic_percent": {"Sb": 13, "Ge": 12, "As": 6, "Se": 69.0}, "method": "A learned potential (a NEP fitted to r²SCAN-D3) cooled 16 melts of about 400 atoms from 1400 K at 0.5 K/ps in LAMMPS. The melts were cooled under 0.1 GPa, which was then released. The densities and neighbours are the potential's, at 300 K, over the 16 that stayed amorphous. The mean coordination counts an atom's neighbours, which lie within 1.18 times the sum of the covalent radii. The neighbours are counted in the same way. The rest are means over small cells, which the potential quenched faster. r²SCAN-D3 in the DFT code relaxed the atoms without spin, in a cell whose volume the potential had set, and HSE06 was run on the result. A gap lies between a cell's highest filled and lowest empty levels at Γ. The gap without tail states leaves about four orbitals per hundred atoms out of each band. The formation energy is from the elements' crystals, with no correction. The quench is many orders of magnitude faster than any real melt's, and the glass has no hydrogen or pores, so a deposited film may be denser or lighter. This composition may crystallise or unmix when it is really melted. In tests r²SCAN-D3 lowered the potential's resting cells by 20 to 75 meV/atom, so the potential's structures are approximate.", "check_against_measurements": {"summary": "This method's density was compared with 44 bulk chalcogenide glasses. It was 5% low on average and 12% low at worst, and a change between any two was off by 4.4% (root mean square). Between like glasses of one series it did no better than keeping the volume of an atom constant. The error follows the composition, for a reason that is unchecked. Ge–As–Se glasses with at most 25% Ge and at least 60% Se were 6 to 10% too light and GeS₂ 12%, while selenides with 33 to 40% Ge were within 2%, glasses with Ga within about 3%, and tellurides 0 to 5% too light. The number density is the same quantity over the known mean mass, so it has the same errors. No deposited film was compared, and nor was any gap, formation energy or coordination number.", "properties": {"density": {"bar": "met", "least_change_taken_as_resolved": "13%"}, "number density": {"bar": "met", "least_change_taken_as_resolved": "13%"}}}, "density_g_per_cm3": {"mean": 4.453, "standard_error": 0.01}, "atoms_per_nm3": {"mean": 32.101, "standard_error": 0.072}, "formation_energy_ev_per_atom": {"mean": -0.132, "standard_error": 0.003}, "each_glass_density_g_per_cm3": [4.442, 4.475, 4.463, 4.511, 4.437, 4.528, 4.397, 4.381, 4.478, 4.458, 4.444, 4.446, 4.408, 4.44, 4.431, 4.501], "small_cells": {"asked": 6, "relaxed": 6, "with_hse06": 6, "whose_relaxation_ended_early": 0, "with_crystalline_order": 0}, "run_times": ["a learned potential's quench at 0.5 K/ps in LAMMPS, 4 melts to a run, 4 runs (400 atoms): 7,267 to 7,299 s each on 4 vCPUs (AMD EPYC).", "a learned potential's quench of 6 small cells in LAMMPS (83 atoms): 319 s on 4 vCPUs (AMD EPYC).", "r²SCAN-D3 relaxation, 6 runs (79 to 83 atoms): 267 to 643 s each on 16 vCPUs (AMD EPYC, Intel Xeon).", "r²SCAN-D3 single point, 6 runs (79 to 83 atoms): 8 to 34 s each on 16 vCPUs (AMD EPYC, Intel Xeon).", "HSE06 single point, 6 runs (79 to 83 atoms): 30 to 49 s each on 16 vCPUs (AMD EPYC, Intel Xeon)."]}